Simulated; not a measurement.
{"series": "Capture at the (0/-1) level of Si_C in diamond, alone and with a neighbouring defect", "what_changes": "the neighbour", "about": "These values are gathered from the members' own records, and the series may have further members that aren't given here. A pair of members is compared in the methods that have both. The methods disagree on it if two put it in opposite orders, each by more than any stated margin, and it's otherwise too close to tell if one is within that margin. Signs are counted likewise. A percentage is null where the mean size is within the margin. Agreement between methods doesn't show that they're right.", "quantities": [{"quantity": "the level above the valence band, in eV", "methods_and_checks": ["DFT, in supercells of 120 to 224 sites, with the screened hybrid HSE06, r²SCAN with 1/ε∞ of exact exchange (DD-r²SCAN), the middle-range hybrid HISS and plain r²SCAN. Each has its own band edges and its own curves, along the line between the two charges' minima. A small v is a vacancy. HSE06's levels passed their lab check, missing 55 measured ones, mostly in Si, Ge and GaN, by 0.13 eV on average (10% of the gap), while HISS's and r²SCAN's failed it. HSE06's differences within a host missed by 0.14 eV, nearly their own mean size, its only three in oxides were about 0.4 eV too shallow, and no gate oxide or silicon nitride was checked."], "members": [{"member": "Si_C–v_C", "note": "Its own record has further notes.", "HSE06": 1.43, "HISS": 1.73, "r²SCAN": 1.06}, {"member": "Be_C–Si_C", "HSE06": 3.79, "DD-r²SCAN": 3.86, "HISS": 4.1, "r²SCAN": 3.26}, {"member": "B_C–Si_C", "note": "Its own record has further notes.", "HSE06": 1.51, "DD-r²SCAN": 1.64, "r²SCAN": 1.09}, {"member": "Si_C–C_i", "note": "Its own record has further notes.", "HSE06": 2.5, "DD-r²SCAN": 2.72, "HISS": 2.94, "r²SCAN": 2.07}, {"member": "N_C–Si_C", "HSE06": 4.19, "DD-r²SCAN": 4.42, "HISS": 4.7, "r²SCAN": 3.71}, {"member": "Mg_C–Si_C", "note": "Its own record has further notes. In Mg_C–Si_C(0), Mg has left its site. In Mg_C–Si_C(-1), Mg has left its site.", "HSE06": 4.27, "DD-r²SCAN": 4.29, "HISS": 4.66, "r²SCAN": 3.62}, {"member": "Al_C–Si_C", "note": "Its own record has further notes.", "HSE06": 3.07, "DD-r²SCAN": 3.27, "HISS": 3.4, "r²SCAN": 2.67}, {"member": "S_C–Si_C", "note": "Its own record has further notes.", "HSE06": 5.04, "DD-r²SCAN": 5.11, "HISS": 5.57, "r²SCAN": 4.34}]}, {"quantity": "the mean of the two charges' relaxation energies, in eV", "methods_and_checks": ["DFT, in supercells of 120 to 224 sites, with the screened hybrid HSE06, r²SCAN with 1/ε∞ of exact exchange (DD-r²SCAN), the middle-range hybrid HISS and plain r²SCAN. Each has its own band edges and its own curves, along the line between the two charges' minima. A small v is a vacancy. These missed their lab check: 20 in HSE06, mostly in GaN, were too large by 0.17 eV on average (53% of their mean), as an offset and not a factor, though changes within a host were good to 28%."], "members": [{"member": "Si_C–v_C", "note": "Its own record has further notes.", "HSE06": 0.11, "DD-r²SCAN": 0.16, "HISS": 0.3, "r²SCAN": 0.05}, {"member": "Be_C–Si_C", "HSE06": 1.06, "DD-r²SCAN": 1.1, "HISS": 1.19, "r²SCAN": 0.98}, {"member": "B_C–Si_C", "note": "Its own record has further notes.", "HSE06": 0.37, "DD-r²SCAN": 0.38, "HISS": 0.41, "r²SCAN": 0.32}, {"member": "Si_C–C_i", "note": "Its own record has further notes.", "HSE06": 0.63, "DD-r²SCAN": 0.8, "HISS": 0.87, "r²SCAN": 0.67}, {"member": "N_C–Si_C", "HSE06": 0.79, "DD-r²SCAN": 0.79, "HISS": 0.86, "r²SCAN": 0.66}, {"member": "Mg_C–Si_C", "note": "Its own record has further notes. In Mg_C–Si_C(0), Mg has left its site. In Mg_C–Si_C(-1), Mg has left its site.", "HSE06": 1.37, "DD-r²SCAN": 1.42, "HISS": 1.54, "r²SCAN": 1.25}, {"member": "Al_C–Si_C", "note": "Its own record has further notes.", "HSE06": 0.62, "DD-r²SCAN": 0.66, "HISS": 0.65, "r²SCAN": 0.63}, {"member": "S_C–Si_C", "note": "Its own record has further notes. r²SCAN's rests on an extended curve.", "HSE06": 0.64, "DD-r²SCAN": 0.69, "HISS": 0.8, "r²SCAN": 0.55}], "agreement": {"margin": 0.03, "all methods": {"on_each_member's_sign": {"agree": 8, "disagree": 0}, "on_each_pair's_order": {"agree": 23, "disagree": 1, "too_close_to_tell": 4}}, "DD-r²SCAN against HSE06": {"on_each_member's_sign": {"agree": 8, "disagree": 0}, "on_each_pair's_order": {"agree": 24, "disagree": 0, "too_close_to_tell": 4}, "mean_difference": 0.0512, "mean_absolute_difference_as_percent_of_the_mean_size": 7.3, "mean_absolute_difference_in_changes_between_members_as_percent_of_their_mean_size": 11.2}, "HISS against HSE06": {"on_each_member's_sign": {"agree": 8, "disagree": 0}, "on_each_pair's_order": {"agree": 24, "disagree": 0, "too_close_to_tell": 4}, "mean_difference": 0.129, "mean_absolute_difference_as_percent_of_the_mean_size": 18.4, "mean_absolute_difference_in_changes_between_members_as_percent_of_their_mean_size": 19.9}, "r²SCAN against HSE06": {"on_each_member's_sign": {"agree": 8, "disagree": 0}, "on_each_pair's_order": {"agree": 23, "disagree": 0, "too_close_to_tell": 5}, "mean_difference": -0.06, "mean_absolute_difference_as_percent_of_the_mean_size": 10.4, "mean_absolute_difference_in_changes_between_members_as_percent_of_their_mean_size": 15.5}}}, {"quantity": "the classical barrier to capturing an electron, in eV, where the level is in the gap and the curves give one under 2.5", "methods_and_checks": ["DFT, in supercells of 120 to 224 sites, with the screened hybrid HSE06, r²SCAN with 1/ε∞ of exact exchange (DD-r²SCAN), the middle-range hybrid HISS and plain r²SCAN. Each has its own band edges and its own curves, along the line between the two charges' minima. A small v is a vacancy. These missed their lab check: half of 16 in HSE06 were 0.12 to 2.3 eV where the measured activation energy is under 0.09, so a high one doesn't show that the real capture is slow."], "members": [{"member": "Si_C–v_C", "note": "Its own record has further notes. HSE06's is over 2.5."}, {"member": "Be_C–Si_C", "note": "HSE06's, DD-r²SCAN's, HISS's and r²SCAN's rest on an extended curve.", "HSE06": 0.04, "DD-r²SCAN": 0.08, "HISS": 0.09, "r²SCAN": 0.0}, {"member": "B_C–Si_C", "note": "Its own record has further notes. HSE06's is over 2.5."}, {"member": "Si_C–C_i", "note": "Its own record has further notes. HSE06's is not found, as the level stops moving."}, {"member": "N_C–Si_C", "r²SCAN": 0.08}, {"member": "Mg_C–Si_C", "note": "Its own record has further notes. In Mg_C–Si_C(0), Mg has left its site. In Mg_C–Si_C(-1), Mg has left its site. HSE06's, DD-r²SCAN's, HISS's and r²SCAN's rest on an extended curve.", "DD-r²SCAN": 0.09}, {"member": "Al_C–Si_C", "note": "Its own record has further notes."}, {"member": "S_C–Si_C", "note": "Its own record has further notes.", "HSE06": 0.05, "DD-r²SCAN": 0.0, "HISS": 0.02}]}, {"quantity": "the classical barrier to capturing a hole, in eV, where the level is in the gap and the curves give one under 2.5", "methods_and_checks": ["DFT, in supercells of 120 to 224 sites, with the screened hybrid HSE06, r²SCAN with 1/ε∞ of exact exchange (DD-r²SCAN), the middle-range hybrid HISS and plain r²SCAN. Each has its own band edges and its own curves, along the line between the two charges' minima. A small v is a vacancy. These missed their lab check: half of 16 in HSE06 were 0.12 to 2.3 eV where the measured activation energy is under 0.09, so a high one doesn't show that the real capture is slow."], "members": [{"member": "Si_C–v_C", "note": "Its own record has further notes. HSE06's is not found, as the level stops moving."}, {"member": "Be_C–Si_C", "note": "HSE06's is over 2.5."}, {"member": "B_C–Si_C", "note": "Its own record has further notes. HSE06's, DD-r²SCAN's, HISS's and r²SCAN's rest on an extended curve."}, {"member": "Si_C–C_i", "note": "Its own record has further notes. HSE06's is not found, as too few points count. r²SCAN's rests on an extended curve."}, {"member": "N_C–Si_C", "note": "HSE06's is over 2.5."}, {"member": "Mg_C–Si_C", "note": "Its own record has further notes. In Mg_C–Si_C(0), Mg has left its site. In Mg_C–Si_C(-1), Mg has left its site. HSE06's is over 2.5."}, {"member": "Al_C–Si_C", "note": "Its own record has further notes. HSE06's is over 2.5."}, {"member": "S_C–Si_C", "note": "Its own record has further notes. HSE06's is over 2.5."}]}]}